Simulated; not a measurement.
{"subject": "Diffusion of one Mo adatom on Cu(111) with Sn in a quarter of its top layer", "series": ["Adatoms on Cu(111) with Sn in a quarter of its top layer, in which the adatom changes", "Mo adatoms on Cu(111), with a solute in a quarter of its top layer, in which the solute changes"], "substrate": "The cell has Cu₆₀Sn₄ and one adatom, in 10.07 × 10.07 Å at 60°, and is 21.7 Å high. It was cut from the fcc crystal (a = 3.561 Å in r²SCAN+rVV10), with close-packed rows along x, and its lowest 32 atoms are held. The added element's arrangement is a chosen model, p(2×2), and wasn't compared with others, such as mixed, clustered or misfitted ones. The clean slab was relaxed in each semilocal method, also from one random shake, which found nothing lower by over 0.02 eV. No other reconstruction was tried, whatever the real face does.", "method": {"r²SCAN+rVV10": "Plane-wave PAW in the DFT code, with a cutoff of 450 eV (the middle of a smooth one), 3 × 3 k-points centred on Γ, Gaussian smearing of 0.15 eV extrapolated to zero, and a dipole correction. Spin is collinear, with a free moment. Each site and saddle is converged to 0.03 eV/Å on DFT's own forces, and each saddle's DFT curvature along its path is negative or nearly zero, unless a doubt says otherwise. Forces had an SCF tolerance of 1e-6 eV an atom, which is looser than the default. Each energy had the default, and the program's search for lower electronic states.", "PBEsol": "Converged in the same way at its own lattice constant (+0.1%), with a cutoff of 420 eV. Its points began at r²SCAN+rVV10's, and it had no search of its own for other sites or paths.", "RPBE": "Converged in the same way at its own lattice constant (+3.2%), with a cutoff of 420 eV. Its points began at r²SCAN+rVV10's, and it had no search of its own for other sites or paths.", "search": "The learned potential PET-MAD-S v1.6.0 and then PET-OMat-S v1.0.0, corrected to this case's 19 r²SCAN+rVV10 points, proposed the structures. From 10 unlike places it found 2 sites and traced 1 path between sites, and 5 exchanges with one surface atom, of which DFT followed the lowest if it came within about 0.6 eV of the hops. Every energy here is DFT's, but which sites a saddle joins, and the stability of each point in other directions, rest on that corrected potential. An exchange that DFT didn't follow can still end far below the adatom's lowest site.", "left_out": "The energies have no zero-point or thermal part, and no spin–orbit coupling. The cell is neutral, and the surface has no defects but those named."}, "known_errors": ["No measurement on a strained, capped, alloyed or partly covered metal was compared. Against 87 measured barriers on flat faces, mostly of metals, r²SCAN+rVV10's median error is 26% (0.08 eV), more often too high than too low, which misses our mark of 20%. Between cases that share an adatom or a substrate and differ by over 0.1 eV, it has the right order in 169 of 186 pairs, with a mean error of 47% of the mean difference. The measurements have errors too, and those of different laboratories sometimes differ severalfold. On the 67 that all three have, the median errors are 25% in r²SCAN+rVV10, 26% in PBEsol and 19% in RPBE.", "Against 26 measured adsorption energies of metal atoms, nearly all on metals, r²SCAN+rVV10's median error is 26% (0.53 eV; always guessing the measured median gives 15%), and it binds too strongly in 21. That misses our mark of 10%.", "A harder search from other starts, begun on another potential, was made for 24 random cases of this sort. It changed none of 31 barriers by over 0.03 eV, and 2 more had a value in only one of the searches. Rearranged structures are only met by chance, and it met one over 0.1 eV below the usual search's lowest in 1 of those cases. In one its lowest site was 1.6 eV (20%) higher.", "In 15 random cases on flat metals, two more layers with a finer k-mesh and more vacuum changed barriers by a mean of 0.01 eV (2% of their mean size) and at most 0.03 eV, and adsorption energies by a mean of 0.04 eV (1% or less of their mean size) and at most 0.14 eV. In 1 case the larger cell gave no barrier. In one more the two cells' lowest sites were unlike structures, 2.8 eV apart.", "In 11 random cases on flat metals, a wider cell changed barriers by a mean of 0.01 eV (3% of their mean size) and at most 0.07 eV, and adsorption energies by a mean of 0.04 eV (1% of their mean size) and at most 0.11 eV. In one more the two cells' lowest sites were unlike structures, 1.1 eV apart."], "meanings": "An adsorption energy is from the clean slab and the free atom, and is negative where the atom binds. A barrier for hopping is the highest saddle on the lowest route that was found from the adatom's lowest site to a copy of it, less that site's energy. A structure counts as rearranged, and not as a site, if an atom of the slab has left its place, or if the adatom lies over 2 Å below where it would touch the slab from above (by covalent radii).", "energies_eV": {"barrier for hopping, in the easiest direction": {"r²SCAN+rVV10": 0.318, "PBEsol": 0.442, "RPBE": 0.269}, "adsorption energy": {"r²SCAN+rVV10": -2.712, "PBEsol": -3.33, "RPBE": -2.247}}, "agreement_between_methods": ["The barrier for hopping spans 0.173 eV among these 3 methods, or 50% of their mean size.", "The adsorption energy spans 1.083 eV among these 3 methods, or 39% of their mean size.", "They agree on the sign of each energy that more than one of them gives."], "rates_per_second": {"about": "At 25, 100, 250 and 400 °C, for crossing one copy of that saddle from the site that its barrier counts from, by transition-state theory with no tunnelling or recrossing. Every method takes r²SCAN+rVV10's prefactors, which treat the adatom alone, on a held slab, as a quantum harmonic oscillator. The prefactors haven't been checked against measurements, and an error of 0.1 eV in a barrier changes a rate 49-fold at 25 °C and 5.6-fold at 400 °C.", "hopping, in the easiest direction": {"prefactor": "1.6e12, 1.6e12, 1.6e12, 1.6e12 (from vibrations of 2.3, 2.3 and 4.2 THz at the site, and 3.3 and 4.3 THz across the saddle)", "r²SCAN+rVV10": "6.8e6, 8.2e7, 1.4e9, 6.7e9", "PBEsol": "5.4e4, 1.7e6, 8.9e7, 7.9e8", "RPBE": "4.6e7, 3.8e8, 4.1e9, 1.6e10", "fastest_over_slowest": "8.4e2, 2.2e2, 46, 20"}}, "routes_in_r²SCAN+rVV10": {"barrier for hopping, in the easiest direction": "Routes of this height span the whole plane. On the corrected potential one of them has 2 moves, of 2.9 and 2.9 Å, and advances by (-2.5, -4.4) Å."}, "sites_and_saddles_in_r²SCAN+rVV10": {"lowest site": {"place": "an fcc hollow (above no atom of the second layer)", "nearest_neighbours_A": "3 Cu at 2.59, 1 Sn at 3.09, 2 Sn at 3.10", "height_over_the_clean_slab's_outermost_atom_A": 1.34, "most_displaced_atom_of_the_slab": "Sn, by 0.21 Å", "adatom's_Bader_charge_e": 0.42, "adatom's_Hirshfeld_moment_muB": 3.65, "cell's_moment_muB": 3.57, "change_in_the_work_function_eV": -0.53, "atoms_around_the_adatom_A": "Mo 0.00 0.00 0.00; Cu 1.29 -0.75 -2.11; Cu 0.00 1.50 -2.11; Cu -1.30 -0.75 -2.11; Sn 2.49 1.44 -1.13; Sn 0.00 -2.88 -1.14; Sn -2.50 1.44 -1.14"}, "saddle of the hop": {"energy_over_the_lowest_site_eV": 0.318, "place": "the site atop an atom", "nearest_neighbours_A": "1 Cu at 2.43, 2 Sn at 2.86", "height_over_the_clean_slab's_outermost_atom_A": 1.49, "most_displaced_atom_of_the_slab": "Cu, by 0.27 Å", "adatom's_Bader_charge_e": 0.41, "adatom's_Hirshfeld_moment_muB": 3.84, "cell's_moment_muB": 3.81, "change_in_the_work_function_eV": -0.57, "adatom's_rough_share_of_the_motion_along_the_path": 0.94, "atoms_around_the_adatom_A": "Mo 0.00 0.00 0.00; Cu 0.00 -0.01 -2.43; Sn -2.58 0.00 -1.24; Sn 2.58 0.00 -1.24; Cu -1.25 2.13 -2.11; Cu 1.26 2.13 -2.11; Cu -1.27 -2.13 -2.11; Cu 1.27 -2.13 -2.11"}, "other site 1": {"energy_over_the_lowest_site_eV": 0.025, "place": "an hcp hollow (above an atom of the second layer)", "nearest_neighbours_A": "3 Cu at 2.60, 3 Sn at 3.11", "height_over_the_clean_slab's_outermost_atom_A": 1.37, "most_displaced_atom_of_the_slab": "Sn, by 0.21 Å", "adatom's_Bader_charge_e": 0.42, "adatom's_Hirshfeld_moment_muB": 3.72, "cell's_moment_muB": 3.7, "change_in_the_work_function_eV": -0.54, "atoms_around_the_adatom_A": "Mo 0.00 0.00 0.00; Cu 1.29 0.75 -2.13; Cu 0.00 -1.49 -2.13; Cu -1.29 0.75 -2.13; Sn 2.49 -1.44 -1.17; Sn 0.00 2.88 -1.17; Sn -2.50 -1.44 -1.17; Cu 0.00 0.00 -4.13"}}, "clean_surface": {"work_function_eV": {"r²SCAN+rVV10": 4.6, "PBEsol": 4.52, "RPBE": 4.28}}, "free_atom": {"moment_muB": {"r²SCAN+rVV10": 6.0, "PBEsol": 6.0, "RPBE": 6.0}}, "notes_on_the_results": {"doubts": ["The methods give the adatom unlike spins at its lowest site, with 3.6 μB in r²SCAN+rVV10, 2.0 μB in PBEsol and 3.2 μB in RPBE."]}, "run_times": ["r²SCAN+rVV10 relaxation of a bulk metal in the DFT code (1 atoms): 8 s on 8 vCPUs (AMD EPYC).", "r²SCAN+rVV10 relaxation of a clean slab (64 atoms): 267 s on 16 vCPUs (AMD EPYC).", "search for sites and paths on the learned potential PET-MAD-S v1.6.0 (65 atoms): 268 s on 8 vCPUs (Intel Xeon).", "r²SCAN+rVV10 single points that steer the search in the DFT code, 8 runs (65 atoms): 86 to 215 s each on 16 vCPUs (AMD EPYC, Intel Xeon).", "search for sites and paths on the learned potential PET-OMat-S v1.0.0, corrected to the DFT points so far, 3 runs (65 atoms): 70 to 264 s each on 8 vCPUs (AMD EPYC).", "r²SCAN+rVV10 points that settle a minimum, and its search for lower states, in the DFT code, 2 runs (65 atoms): 221 to 322 s each on 16 vCPUs (AMD EPYC, Intel Xeon).", "r²SCAN+rVV10 points that settle a saddle, and its search for lower states, in the DFT code (65 atoms): 308 s on 16 vCPUs (AMD EPYC).", "r²SCAN+rVV10 single point of a clean slab, with the search for lower states, in the DFT code (64 atoms): 237 s on 16 vCPUs (AMD EPYC).", "r²SCAN+rVV10 states of a free atom in the DFT code (1 atoms): 25 s on 8 vCPUs (AMD EPYC).", "r²SCAN+rVV10 single points for the adatom's vibrations in the DFT code, 2 runs (65 atoms): 252 to 654 s each on 16 vCPUs (AMD EPYC, Intel Xeon).", "PBEsol relaxation of a bulk metal in the DFT code (1 atoms): 7 s on 8 vCPUs (AMD EPYC).", "PBEsol relaxation of a clean slab, 2 runs (64 atoms): 16 to 170 s each on 16 vCPUs (AMD EPYC).", "PBEsol single point of a clean slab, with the search for lower states, in the DFT code (64 atoms): 153 s on 16 vCPUs (AMD EPYC).", "PBEsol states of a free atom in the DFT code (1 atoms): 10 s on 8 vCPUs (AMD EPYC).", "PBEsol points that settle a minimum, and its search for lower states, in the DFT code, 2 runs (65 atoms): 224 to 456 s each on 16 vCPUs (AMD EPYC, Intel Xeon).", "PBEsol points that settle a saddle, and its search for lower states, in the DFT code (65 atoms): 284 s on 16 vCPUs (AMD EPYC).", "RPBE relaxation of a bulk metal in the DFT code (1 atoms): 6 s on 8 vCPUs (AMD EPYC).", "RPBE relaxation of a clean slab, 2 runs (64 atoms): 17 to 249 s each on 16 vCPUs (AMD EPYC, Intel Xeon).", "RPBE single point of a clean slab, with the search for lower states, in the DFT code (64 atoms): 144 s on 16 vCPUs (AMD EPYC).", "RPBE states of a free atom in the DFT code (1 atoms): 9 s on 8 vCPUs (AMD EPYC).", "RPBE points that settle a minimum, and its search for lower states, in the DFT code, 2 runs (65 atoms): 222 to 263 s each on 16 vCPUs (AMD EPYC).", "RPBE points that settle a saddle, and its search for lower states, in the DFT code (65 atoms): 513 s on 16 vCPUs (Intel Xeon)."]}